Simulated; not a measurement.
{"formula": "NpSi3", "space_group": "Pm-3m", "property": "Bader charges", "method": {"name": "r²SCAN, with Bader's analysis of the density", "program": "our DFT code", "known_error": "In our tests on over 100 crystals, our DFT code's and VASP's mean charges of an element differed by 0.01 e in the median, and by about 0.3 e at most, in perchlorates, where our DFT code's match a calculation with all the electrons."}, "notes": ["A Bader charge is not an oxidation state: in a salt it's usually smaller, and in an alloy it also counts how the atoms share the space.", "Our own script averages the atoms' charges, and gives any maximum of the density on a bond between two like atoms of a non-metal or metalloid to those atoms.", "Electrons between the atoms, as in an electride, count as an atom's unless the density has a maximum there.", "The values leave out spin–orbit coupling.", "The remaining notes are on the crystal's structure and ground state.", "A partly filled 5f shell has several states in r²SCAN, and a calculation can end in one that is up to 0.1 eV per atom above the lowest, with another gap and another ranking of the magnetic orders. In our tests, r²SCAN's volumes for metals with moments on uranium, plutonium or americium ran from 6% too small to 15% too large.", "The ground state's moments on neptunium are the spins alone, without the orbital moments that spin–orbit coupling brings. The real moments on neptunium, and their order, may be quite different, and in many such metals they vanish.", "DFT can miss strong correlation in the 5f bands of neptunium, so the real states at the Fermi level may be quite different.", "r²SCAN can give a metal moments that are too large, or that the real one lacks, and can choose the wrong order."], "caution": "The crystal's structure or ground state is in some doubt; see the notes after the results.", "values": {"mean_charges_e": {"Np": 1.0, "Si": -0.33}, "mean_basin_volumes_Å3": {"Np": 17.8, "Si": 15.6}}, "structure": {"cell": {"a": 4.015}, "sites": [["Np", "1a", 0, 0, 0], ["Si", "3c", 0, 0.5, 0.5]], "relaxed_in": "r²SCAN", "starting_structure": "a calculated one from the Materials Project"}, "ground_state": {"method": "r²SCAN", "program": "our DFT code", "energy_above_hull_meV_per_atom": 113, "magnetic_order": "antiferromagnetic", "kind_of_order_is_decided_in_this_method": false}, "notes_on_the_results": {"notes": ["The remaining notes are on the crystal's structure and ground state.", "In its magnetic order, a distortion strains the crystal by up to 2.0%, which is averaged out in the structure that is given.", "Its orders lie further apart than couplings of spins could put them, mostly by their fillings of the 5f orbitals, so the order is in doubt."]}, "run_times": {"this_property": ["Our DFT code, r²SCAN single point with Bader charges (8 atoms, 686 k-points, spin-polarised): 66 s on 4 vCPUs (AMD EPYC)."]}}